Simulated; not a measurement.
{"formula": "MgAl2O4", "space_group": "Cmcm", "property": "point defect", "of": {"defect": "N on O's site", "site": ["O", "4a", 0, 0, 0]}, "method": {"name": "r²SCAN supercell at one k-point, searched from several starting structures in PBEsol, relaxed in VASP, given its energies by single points in our DFT code, corrected for its size, and set against HSE06's band edges", "program": "VASP 6.6.1 for the supercells' structures, with our DFT code for their energies, our DFT code for the band edges and the permittivity, and pydefect 0.10.1 for the correction", "known_error": "Twenty-four acceptors' levels were 0.26 eV from measured ones on average, and mostly too deep; formation energies were 0.5 eV off for Schottky and Frenkel pairs, nearly all in halides, and a like calculation of neutral oxygen vacancies was 0.8 eV off. All those tests but the oxygen vacancies' had VASP's energies for the supercells, and not our DFT code's. The cells weren't relaxed again in our DFT code, which would usually change the energies only slightly. A capture's relaxation and emission peak are more sensitive to that."}, "notes": ["Charges from +1 to −1 were calculated, in a supercell of 112 atoms whose images lie 10.7 Å apart. There, at one mean-value k-point, away from Γ, VASP relaxed nine defect structures with PBEsol, and then, with r²SCAN, the best at each charge that the defect held. A relaxation stops, often at its first step in the second functional, once it is predicted to gain under 4 meV more in the first or 8 meV in the second, and that gain is counted. One that runs out of steps may have up to 50 meV left. The size correction (after Kumagai and Oba) uses a static permittivity of 11.5 to 18.4 by axis. Of three sites it is on the one that is lowest at a charge of −1, by 0.77 and 1.48 eV in PBEsol. Its other charges were started only there, and on another site its levels may differ.", "The remaining notes are on the crystal's structure and ground state.", "The gap in r²SCAN is typically 20 to 30% too narrow, by our tests."], "caution": "Some of these results are doubtful; see the notes after them.", "structure": {"cell": {"a": 2.775, "b": 9.17, "c": 9.372}, "sites": [["Mg", "4c", 0, 0.1113, 0.25], ["Al", "8f", 0, 0.3656, 0.0731], ["O", "4a", 0, 0, 0], ["O", "4c", 0, 0.4518, 0.25], ["O", "8f", 0, 0.2699, 0.6101]], "relaxed_in": "r²SCAN", "starting_structure": "a calculated one from the Open Quantum Materials Database"}, "values": {"host_band_gap_eV": 7.12, "stable_charges": [0, -1], "further_charges_may_be_stable": true, "transition_levels": [{"charges": "0/-1", "above_valence_band_eV": 2.44, "below_conduction_band_eV": 4.68}], "formation_energy_with_fermi_level_at_valence_band_top_eV": {"0": 2.0, "-1": 4.43}, "formation_energy_with_fermi_level_in_mid_gap_eV": 0.88, "growth_for_these_energies": {"favours_the_defect": "most", "chemical_potentials_from_elements_at_0_K_eV": {"N": -1.03, "O": -4.03}, "in_equilibrium_with": ["the phases into which the crystal would decompose, in its place", "N₂ gas at 1000 K and 1 bar", "solid MgO from the Materials Project", "solid AlN from the Materials Project"]}, "unpaired_electrons": {"0": 1, "-1": 0}, "capture_of_a_carrier": {"charge_before": 0, "captures": "electron", "zero_phonon_line_eV": 4.68, "relaxation_energy_eV": null, "mean_phonon_energy_meV": null, "huang_rhys_factor": null, "classical_barrier_to_nonradiative_capture_eV": null, "emission_peak_if_radiative_eV": null, "emission_width_at_300_K_eV": null}}, "ground_state": {"method": "r²SCAN", "program": "our DFT code", "energy_above_hull_meV_per_atom": 97, "magnetic_order": "none"}, "notes_on_the_results": {"notes": ["Aligned by the mean electrostatic potential, HSE06's valence-band top lies 0.93 eV below r²SCAN's, and its conduction-band bottom 0.04 eV above r²SCAN's, whose gap is 6.15 eV with the supercell's settings. Unless it is said below, a deep level stays put while those edges move, so its depth changes by that edge's shift.", "The formation energies and levels are from single points in our DFT code with r²SCAN, at the same k-point, on the structures that VASP relaxed: the perfect cell's and the defect's at charges of +1, 0 and −1. The elements' energies are our DFT code's too, as the chemical potentials are. The structures, the spins, the orbitals that decide which states count and the relaxation that follows a capture are VASP's. So are r²SCAN's own gap and band edges above.", "At a charge of −1, it has 4 Al at 1.93 Å and 2 Mg at 2.39 Å, where O had 4 Al at 1.98 Å and 2 Mg at 2.56 Å. At a charge of 0, with one unpaired electron and 72% of the atoms' spin on one N, it has 4 Al at 1.99 Å and 2 Mg at 2.63 Å, where O had 4 Al at 1.98 Å and 2 Mg at 2.56 Å. At a charge of +1, it has 4 Al at 1.99 Å and 2 Mg at 2.64 Å, where O had 4 Al at 1.98 Å and 2 Mg at 2.56 Å.", "These energies put the crystal 55 meV per atom above its competing phases of other formulas, so it is taken as level with them, which narrows the chemical potentials' range or fixes them.", "At a charge of 0 the defect can capture an electron from the conduction-band bottom, which frees 4.68 eV. The energy that the atoms then give to phonons is too sensitive to the small forces that were left on the initial structure, so it isn't given, and nor is what follows from it. Any error in HSE06's gap passes into these energies.", "At a charge of +1, but for the move of the valence-band top to HSE06's, holes are bound hardly more deeply than in the perfect crystal, if at all, and may lie on the host. So that charge isn't counted. Whether a charge more positive than 0 is stable isn't known, since that turns on an energy that this method can't give.", "These numbers aren't settled, and are only for information. With the Fermi level at the valence-band top, the formation energy came out at 1.60 eV at a charge of +1. Counted from the valence-band top, the runs put the level (+1/0) at 0.40 eV.", "N₂ and O₂ are taken as no richer than at 1000 K and 1 bar, and all else is at 0 K. With the Fermi level less than 2.68 eV below the conduction-band bottom its energy is below zero, so it would form until it had pushed the Fermi level back. No growth is in equilibrium with so unstable a crystal. Its own atoms' chemical potentials are on average 0.06 eV higher than those that are used, and one element's may be several times that, which would shift the formation energies, but not the levels.", "Only the nearest neighbours are listed, so longer bonds may be left out. HSE06 often makes so wide a gap too narrow, by a few tenths of an eV or, in the widest, by over 2 eV, so levels may lie further from one edge or both than is given, and one just inside the true gap may be missed. The edges' error also passes into the formation energies of charged states, and of those with a shallow or localised carrier.", "The remaining notes are on the crystal's structure and ground state.", "The crystal lies 97 meV per atom above another structure of this formula, a measured one (COD 9005807) in space group Fd-3m."]}, "run_times": {"this_property": ["Our DFT code, r²SCAN single point, 5 runs: from 6 s (14 atoms, 80 k-points) to 1.8 min (112 atoms, 1 k-point, spin-polarised) on 4 vCPUs, summing to 5.2 min.", "Our DFT code, HSE06 single point with band energies (14 atoms, 40 k-points, bands at 3 k-points): 22 s on 16 vCPUs (AMD EPYC).", "Our DFT code, r²SCAN single point with band energies (14 atoms, 225 k-points, bands at 4 k-points): 14 s on 4 vCPUs (Intel Xeon).", "Our DFT code, r²SCAN DFPT Γ-point phonons, permittivity and Born charges with their ground state (14 atoms, 80 k-points, further k-points of its own for the field's response): 14 s on 16 vCPUs (AMD EPYC).", "pydefect, finite-size charge corrections, 10 runs: 2 to 3 s each on 4 vCPUs (Intel Xeon), summing to 21 s.", "Its runs, timed or not, include those on the perfect crystal, and any on an element, but not those behind its hull of competing phases."]}}